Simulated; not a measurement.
{"formula": "CuZn2AlS4", "space_group": "I-42m", "property": "point defect", "of": {"defect": "Al on Zn's site"}, "method": {"name": "HSE06 supercell at one k-point, with the atoms held where r²SCAN left them after a search in PBEsol, and corrected for its size", "program": "VASP 6.6.1, with our DFT code for the band gap and the permittivities, and pydefect 0.10.1 for the correction", "known_error": "This sort of defect wasn't checked systematically, but donors' levels deeper than 0.1 eV were 0.3 eV from measured ones on average, and anion vacancies' 0.5 eV."}, "notes": ["Charges from +1 to −1 were calculated, in a supercell of 48 atoms whose images lie 10.0 Å apart. There, at one mean-value k-point, away from Γ, VASP relaxed nine defect structures with PBEsol, and then, with r²SCAN, the best at each charge that the defect held. A relaxation stops, often at its first step in the second functional, once it is predicted to gain under 4 meV more in the first or 8 meV in the second, and that gain is counted. One that runs out of steps may have up to 50 meV left. The size correction (after Kumagai and Oba) uses a static permittivity of 8.3.", "Only the nearest neighbours are listed, so longer bonds may be left out.", "The remaining notes are on the crystal's structure and ground state.", "r²SCAN puts Cu's and Ag's filled d levels too high, so such a compound's gap is typically 0.6 to 1.1 eV too narrow, and can close."], "caution": "Some of these results are doubtful; see the notes after them.", "values": {"host_band_gap_eV": 3.08, "stable_charges": [1, -1], "further_charges_may_be_stable": true, "transition_levels": [{"charges": "+1/-1", "above_valence_band_eV": 2.98, "below_conduction_band_eV": 0.1}]}, "structure": {"cell": {"a": 5.343, "c": 10.63}, "sites": [["Cu", "2a", 0, 0, 0], ["Zn", "4d", 0, 0.5, 0.25], ["Al", "2b", 0, 0, 0.5], ["S", "8i", 0.2463, 0.2463, 0.3786]], "relaxed_in": "r²SCAN", "starting_structure": "a calculated one, made by putting other elements into a structure from the Materials Project or the Crystallography Open Database and relaxing it with the learned potential PET-OMat"}, "ground_state": {"method": "r²SCAN", "program": "our DFT code", "energy_above_hull_meV_per_atom": 1, "magnetic_order": "none"}, "notes_on_the_results": {"notes": ["VASP then ran HSE06 on three of the defect's structures and on the perfect cell, with the atoms held. Those are the states that were stable in r²SCAN or might become so, and the hybrid hasn't tested any other charge. The valence-band top is the perfect cell's highest level, moved by r²SCAN's step from its k-point to the true top, and the gap of 3.1 eV is HSE06's by our DFT code.", "As the Fermi level rises through the gap, the defect's charge goes from +1 to −1. (+1/−1) lies 2.98 eV above the valence-band top and 0.10 eV below the conduction-band bottom. It takes more than one electron at once, but there the charge 0 lies 0.05 eV higher by a hydrogen-like estimate, so near that a negative U isn't shown.", "Counting from the valence-band top, the study from r²SCAN's energies, in the same gap, has (+1/−1) at 2.91 eV.", "At a charge of +1, it has 4 S at 2.27 Å, where Zn had 4 S at 2.33 Å. At a charge of −1, it has 4 S at 2.30 to 2.56 Å and 1 Zn at 2.48 Å, where Zn had 4 S at 2.33 Å, and lies 0.5 Å off the site, and one Zn atom has moved 1.1 Å towards the defect's site.", "The level (+1/−1) lies so near the conduction-band bottom that the charge −1 may not be stable. HSE06 often makes so wide a gap too narrow, by a few tenths of an eV or, in the widest, by over 2 eV, so levels may lie further from one edge or both than is given, and one just inside the true gap may be missed."]}, "run_times": {"this_property": ["Our DFT code, r²SCAN single point (8 atoms, 75 k-points): 4 s on 4 vCPUs (AMD EPYC).", "Our DFT code, HSE06 single point (8 atoms, 75 k-points): 24 s on 16 vCPUs (AMD EPYC).", "Our DFT code, r²SCAN single point with band energies (8 atoms, 147 k-points, bands at 4 k-points): 7 s on 4 vCPUs (AMD EPYC).", "Our DFT code, r²SCAN DFPT Γ-point phonons, permittivity and Born charges with their ground state (8 atoms, 5×5×5 k-mesh, further k-points of its own for the field's response): 45 s on 4 vCPUs (AMD EPYC 9R45).", "pydefect, finite-size charge corrections, 13 runs: 2 to 3 s each on 4 vCPUs (AMD EPYC), summing to 35 s.", "Its runs, timed or not, include those on the perfect crystal, and the semilocal search for the defect's structures."]}}